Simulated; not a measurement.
{"formula": "Bi2Ga4O9", "space_group": "Pbam", "property": "Bader charges", "method": {"name": "r²SCAN, with Bader's analysis of the density", "program": "our DFT code", "known_error": "In our tests on over 100 crystals, our DFT code's and VASP's mean charges of an element differed by 0.01 e in the median, and by about 0.3 e at most, in perchlorates, where our DFT code's match a calculation with all the electrons."}, "notes": ["Sites are numbered by element in the order of the structure's list, and are given only where an element's atoms differ by 0.05 e or more.", "A Bader charge is not an oxidation state: in a salt it's usually smaller, and in an alloy it also counts how the atoms share the space.", "Our own script averages the atoms' charges, and gives any maximum of the density on a bond between two like atoms of a non-metal or metalloid to those atoms.", "The values leave out spin–orbit coupling.", "The remaining notes are on the crystal's structure and ground state.", "With spin–orbit coupling a gap in r²SCAN is usually too narrow, so it needn't be nearer the real one than the gap without."], "caution": "The crystal's structure or ground state is in some doubt; see the notes after the results.", "values": {"mean_charges_e": {"Bi": 1.93, "Ga": 1.99, "O": -1.31}, "charges_of_unlike_sites_e": {"O1": -1.37, "O2": -1.3, "O3": -1.34, "O4": -1.29}, "mean_basin_volumes_Å3": {"Bi": 20.9, "Ga": 7.8, "O": 13.6}}, "structure": {"cell": {"a": 7.965, "b": 8.309, "c": 5.906}, "sites": [["Bi", "4g", 0.1748, 0.3297, 0], ["Ga", "4e", 0, 0, 0.2582], ["Ga", "4h", 0.1493, 0.6632, 0.5], ["O", "2d", 0, 0.5, 0.5], ["O", "4g", 0.1473, 0.0685, 0], ["O", "4h", 0.1321, 0.0927, 0.5], ["O", "8i", 0.1301, 0.7929, 0.2433]], "relaxed_in": "r²SCAN", "starting_structure": "a measured one from the Crystallography Open Database"}, "ground_state": {"method": "r²SCAN", "program": "our DFT code", "energy_above_hull_meV_per_atom": 0, "magnetic_order": "none"}, "notes_on_the_results": {"notes": ["The remaining notes are on the crystal's structure and ground state.", "The ground state's band edges weren't searched for again with spin–orbit coupling, so its gap with that may be too wide.", "Without spin–orbit coupling, a wide gap in r²SCAN of an oxide of Bi is typically within about 10% of the measured edge of absorption."]}, "run_times": {"this_property": ["Our DFT code, r²SCAN single point with Bader charges (30 atoms, 120 k-points): 11 s on 16 vCPUs (AMD EPYC)."]}}